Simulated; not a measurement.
{"formula": "Pd8Sn2As", "space_group": "P4/mmm", "property": "Mössbauer parameters", "of": {"nucleus": "119Sn"}, "method": {"name": "r²SCAN", "program": "dft", "known_error": "In our tests its isomer shifts missed 27 measured ones by 0.12 mm/s on average, and its splittings were typically a quarter off, and too large for tin(II)."}, "notes": ["The parameters are for atoms at rest. Velocities are for the γ ray of 23.87 keV. The splitting has the sign of eQVzz, for the excited level's tabulated quadrupole moment Q of −132 mb (Stone, IAEA, INDC(NDS)-0833, 2021).", "The isomer shift is against CaSnO₃ or SnO₂, from the density at the nucleus by a straight line that is fitted to the measured shifts of 27 sites. How well it ranks similar crystals hasn't been tested.", "Spin–orbit coupling is left out, which can move the gradients at and beside Sn. In our tests it moved some heavy elements' by next to nothing, and Bi's in Bi₂Se₃ by over half."], "values": {"sites": {"Sn": {"isomer_shift_mm_per_s": 1.64, "quadrupole_splitting_mm_per_s": 0.06, "Vzz_1e21_V_per_m2": -0.77, "asymmetry": 0, "Vzz_axis": "along c"}}}, "structure": {"cell": {"a": 4.021, "c": 10.98}, "sites": [["Pd", "2e", 0, 0.5, 0.5], ["Pd", "2g", 0, 0, 0.3192], ["Pd", "4i", 0, 0.5, 0.1364], ["Sn", "2h", 0.5, 0.5, 0.3196], ["As", "1a", 0, 0, 0]], "relaxed_in": "r²SCAN", "starting_structure": "a calculated one, made by putting other elements into a structure from the Materials Project or the Crystallography Open Database and relaxing it with the learned potential PET-OMat"}, "ground_state": {"method": "r²SCAN", "program": "dft", "energy_above_hull_meV_per_atom": 0, "magnetic_order": "none"}, "notes_on_the_results": {"notes": ["At Sn, a coarser mesh of k-points changes the quadrupole splitting by 0.01 mm/s.", "By Löwdin's projections, Sn's valence shell holds 1.41 s and 2.56 p electrons, of which the p orbital along the axis of Vzz holds 0.87 electrons, and the two across it 0.84 each on average. These counts move charge from anions to cations, so they compare only between sites with like neighbours, and to about 0.03 electron. In our tests an imbalance of under 0.2 electron followed the gradient poorly. In a few test crystals an s electron was worth about +3.6 mm/s of shift, and a p electron −0.4."]}, "run_times": {"this_property": ["r²SCAN single point with electric field gradients, 2 runs (11 atoms): 20 s (486 k-points) and 39 s (968 k-points) on 4 vCPUs (AMD EPYC).", "r²SCAN single point (11 atoms, 486 k-points): 37 s on 4 vCPUs (AMD EPYC).", "Together these used 6.4 vCPU-minutes."]}}